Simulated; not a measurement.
{"formula": "C12H14CoF2N2O8", "space_group": "C2/m", "property": "band gap and magnetic moments under pressure", "method": {"name": "r²SCAN+rVV10, from cells of slightly less and more volume with the shape and atoms relaxed, at 0 K", "program": "dft", "known_error": "In our tests of r²SCAN on nine mostly stiff crystals without moments, the gap's dE/d ln V was on average 1.0 eV from the measured one and its dE/dP 7 meV per GPa, though a soft crystal's error per GPa can be many times that, and those tests say nothing of a magnet's slopes."}, "notes": ["Its molecules, chains or layers are only weakly bound to one another, so the modulus, and any slope per GPa, is rough.", "The remaining notes are on the crystal's structure and ground state.", "Without a U, the gap in r²SCAN+rVV10 of a compound with moments on an open d shell can be several times too narrow.", "r²SCAN+rVV10 can choose the wrong magnetic order, or give one to a crystal that really has none."], "caution": "Some of these results are doubtful; see the notes after them.", "structure": {"cell": {"a": 14.632, "b": 6.542, "c": 8.364, "beta": 117.4}, "sites": [["N", "4i", 0.1392, 0, 0.2408], ["H", "4i", 0.0679, 0, 0.405], ["H", "4i", 0.2275, 0, 0.1028], ["H", "4i", 0.3992, 0, 0.6801], ["H", "8j", 0.0881, 0.1712, 0.8245], ["H", "8j", 0.1026, 0.3244, 0.9787], ["Co", "2a", 0, 0, 0], ["C", "4i", 0.1411, 0, 0.4019], ["C", "4i", 0.2288, 0, 0.2338], ["C", "4i", 0.2259, 0, 0.7376], ["C", "4i", 0.2323, 0, 0.5633], ["C", "4i", 0.3215, 0, 0.3893], ["C", "4i", 0.3261, 0, 0.5584], ["O", "4i", 0.1365, 0, 0.7243], ["O", "4i", 0.3082, 0, 0.8832], ["O", "8j", 0.0534, 0.2291, 0.8907], ["F", "4i", 0.4074, 0, 0.3711]], "relaxed_in": "r²SCAN+rVV10", "starting_structure": "a measured one from the Crystallography Open Database"}, "values": {"gap_slope_with_pressure_meV_per_GPa": -23.6, "gap_slope_with_log_volume_eV": 0.5, "least_direct_gap_slope_with_log_volume_eV": 0.49, "log_moment_slope_with_log_volume": -0.07, "hydrostatic_bulk_modulus_GPa": 21.1}, "ground_state": {"method": "r²SCAN+rVV10", "program": "dft", "energy_above_hull_meV_per_atom": 201, "band_gap_eV": 1.73, "magnetic_order": "ferromagnetic", "kind_of_order_is_decided_in_this_method": false}, "notes_on_the_results": {"notes": ["With 2% less and more volume (steps of 0.02 in ln V), and the shape and atoms relaxed, in the same magnetic order, the pressure changes by +0.45 and −0.39 GPa, which is a bulk modulus of 21.1 GPa. Each 1% of volume changes a by 0.28%, b by 0.62% and c by 0.17%, and the angles too.", "The r²SCAN+rVV10 gap changes by −10 meV when squeezed and by +10 meV when stretched, so dE/d ln V is 0.50 eV and dE/dP is −23.6 meV per GPa.", "The gap stays direct, so the least direct gap has nearly the same slope.", "The integral of the spin density's size, which is 0.08 μB per atom, changes by +0.14% when squeezed and by −0.15% when stretched, so d ln m/d ln V is −0.07. The net moment doesn't change.", "A slope of under 1 eV in the volume is within the method's error, so even its sign is unsure.", "The remaining notes are on the crystal's structure and ground state.", "Its volume ends 6% smaller than in the measured structure from which it began. The calculation leaves out thermal and zero-point expansion.", "The magnetic order is undecided, since the lowest states are too close to rank with confidence."]}, "run_times": {"this_property": ["r²SCAN+rVV10 relaxation in a fixed cell, 9 runs (39 atoms, 120 k-points, spin-polarised): from 30 s (2 steps) to 2.8 min (7 steps) on 16 vCPUs, summing to 11 min.", "r²SCAN+rVV10 single point with band energies, 3 runs (39 atoms, 120 k-points, bands at 49 k-points, spin-polarised): 22 to 59 s each on 16 vCPUs, summing to 2.1 min.", "Together these used 3.6 vCPU-hours."]}}